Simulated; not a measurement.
{"material": "Ti₅Sn₃ on 6H-SiC(000-1)", "family": "contacts to silicon carbide", "design": {"semiconductor": "6H-SiC", "face": "(000-1)", "contact": "Ti5Sn3"}, "name": "Ti₅Sn₃ on 6H-SiC(000-1)", "semiconductor": "6H-SiC", "semiconductor_face": "(000-1)", "contact": "Ti5Sn3", "contact_structure": "relaxed from COD 1541129", "contact_space_group": "P6_3/mcm", "spin": "none, so any magnetic order is left out", "terminating_element": null, "segregated_element": null, "method": "Periodic cells of alternating semiconductor and contact, each with two interfaces and its own orientation of the contact, which takes the strain. The learned potential PET-MAD chose each cell's endings and arrangement. Our DFT code then relaxed all but the semiconductor's middle in r²SCAN (PAW, 480 eV). A barrier joins r²SCAN's Fermi level to the bulk's HSE06 band edges through the electrostatic potential in that middle, with spin–orbit coupling in the valence edge. It is the named face's, and the interface energy is the mean of that face's and the opposite one's. The interface energy is against the bulk semiconductor and the strained contact, whose strain energy is the learned potential's, at the chemical potentials given, which are in the middle of any range that is left free, and against the pure element for any added atoms. That with no reservoir has each cell at the potentials that favour it least, of those that the two crystals allow. A relaxation has settled once its forces are under 0.12 eV/Å and the next step promises under 0.03 eV, or once they are under 0.35 eV/Å and two steps have gained under 0.03 eV.", "check_against_measurements": {"summary": "This method failed its comparison with measurements on such contacts. Against 8 published barriers of cleanly laid or reacted contacts on bare 6H-SiC, it was 0.39 eV off (root mean square), and 0.18 eV too high on average. Seven more, on oxygen-covered 3C-SiC, were 0.71 eV too low. Over all 15, the difference between two contacts was 0.51 eV off, which is worse than the 0.41 eV of predicting none, and had the right sign in only 12 of 23 pairs that differ by 0.2 eV or more. Most compounds, and interface energies, are unchecked. The calculated gaps are 0.11 to 0.14 eV under the measured ones in Hara's thesis (Kyoto University). So these values are this method's, and aren't known to be a real contact's.", "properties": {}}, "notes": ["with one cell, the barrier is that of the arrangement found, and another search could give a different one", "on this polar face the barrier is rough, as the potential's slope in the semiconductor's middle is followed in a straight line to the face", "every interface is clean and at 0 K; the search lets the outer 3 to 4 Å of each crystal mix, which for a reactive metal can take up most or all of the contact, as that may be only 11 Å thick", "the search is short and can miss the lowest arrangement, and the barriers have no image lowering or band bending", "the k-mesh is shifted to leave out the zone's centre, so states at a band's very edge aren't sampled; a negative barrier means that the Fermi level lies in the band, and its size is rough", "VASP supplied the band edges' small steps from the k-mesh to the true extrema, and the spin–orbit shift", "the search could add or remove outer atoms, so the element that meets the contact needn't be the one that usually ends this face"], "electron_barrier_eV": 1.09, "hole_barrier_eV": 1.82, "hse06_band_gap_eV": 2.91, "interface_energy_J_per_m2": 1.24, "interface_energy_with_no_reservoir_J_per_m2": 1.29, "values_are": "means over the cells", "cells_without_a_result": 0, "barrier_standard_error_eV": 0.27, "barrier_standard_error_is": "from the 0.27 eV by which such a contact's cells usually scatter", "chemical_potentials_against_the_elements_eV": {"Si": -0.36, "C": -0.36, "Ti": -0.36, "Sn": -0.59}, "cells": [{"contact_face": "(0001)", "contact_strains_percent": [1.3, 1.3], "area_angstrom2": 57.4, "formula": "C64Si63Sn15Ti25", "electron_barrier_eV": 1.09, "hole_barrier_eV": 1.82, "interface_energy_J_per_m2": 1.24, "rough_electron_barrier_at_the_opposite_face_eV": 0.68, "k_mesh": [4, 4, 1], "largest_force_eV_per_angstrom": 0.093, "relaxation_settled": true, "thickest_mixed_layer_angstrom": 1.4, "contact_atoms": 40, "contact_atoms_over_3.6_angstrom_from_the_semiconductors": 19, "structure_from_the_learned_potential": {"lattice_angstrom": [[6.153, 5.329, 0.0], [-7.692, 2.664, 0.0], [-1.54, 0.918, 36.377]], "species": ["Ti", "Ti", "Sn", "Sn", "Ti", "Sn", "C", "Ti", "Sn", "Sn", "Ti", "Ti", "Ti", "Ti", "Si", "Si", "Si", "Si", "Si", "Si", "Si", "C", "C", "C", "C", "C", "C", "C", "Si", "Si", "Si", "Si", "Si", "Si", "Si", "C", "C", "C", "C", "C", "C", "C", "Si", "Si", "Si", "Si", "Si", "Si", "Si", "C", "C", "C", "C", "C", "C", "C", "Si", "Si", "Si", "Si", "Si", "Si", "Si", "C", "C", "C", "C", "C", "C", "C", "Si", "Si", "Si", "Si", "Si", "Si", "Si", "C", "C", "C", "C", "C", "C", "C", "Si", "Si", "Si", "Si", "Si", "Si", "Si", "C", "C", "C", "C", "C", "C", "C", "Si", "Si", "Si", "Si", "Si", "Si", "Si", "C", "C", "C", "C", "C", "C", "C", "Si", "Si", "Si", "Si", "Si", "Si", "Si", "C", "C", "C", "C", "C", "C", "C", "Si", "Si", "Si", "Si", "Si", "Si", "Si", "C", "C", "C", "C", "C", "C", "C", "Ti", "Ti", "Ti", "Ti", "Ti", "Sn", "Sn", "Sn", "Sn", "Ti", "Ti", "Sn", "Sn", "Sn", "Ti", "Ti", "Ti", "Ti", "Ti", "Sn", "Sn", "Sn", "Ti", "Ti", "Ti", "Ti", "Ti"], "cartesian_positions_angstrom": [[1.554, 4.693, -15.02], [-1.332, 4.142, -14.954], [-3.67, 1.957, -14.942], [-3.014, 6.436, -14.927], [-0.323, 7.107, -14.813], [0.514, 1.999, -14.686], [-0.03, 5.315, -13.707], [-1.489, 0.735, -12.884], [2.889, 3.625, -12.713], [-2.997, 3.44, -12.698], [1.448, 6.206, -12.397], [-5.974, 3.612, -12.345], [-1.52, 6.096, -12.37], [-0.004, 3.645, -12.34], [-0.023, 1.748, -10.452], [0.002, 7.111, -10.408], [4.593, 4.468, -10.403], [-3.047, 1.776, -10.385], [1.537, 4.437, -10.344], [-1.56, 4.436, -10.338], [-4.599, 4.459, -10.312], [-6.163, 3.561, -9.798], [-1.553, 6.233, -9.801], [1.547, 6.226, -9.795], [-0.01, 3.533, -9.792], [-1.536, 0.89, -9.759], [3.086, 3.569, -9.713], [-3.079, 3.544, -9.703], [-1.544, 6.221, -7.883], [-6.153, 3.558, -7.883], [-0.002, 3.544, -7.88], [1.542, 6.224, -7.878], [-1.538, 0.89, -7.859], [3.081, 3.56, -7.838], [-3.076, 3.55, -7.831], [-0.0, 5.328, -7.282], [-1.535, 7.994, -7.267], [1.535, 2.664, -7.258], [-4.625, 2.664, -7.253], [3.074, 5.34, -7.248], [-1.532, 2.662, -7.246], [-3.07, 5.334, -7.242], [-4.619, 2.664, -5.347], [-3.072, 5.332, -5.342], [-1.533, 2.664, -5.344], [0.001, 5.33, -5.36], [0.003, -0.0, -5.354], [1.537, 2.664, -5.35], [3.077, 5.334, -5.345], [-6.154, 3.554, -4.725], [3.076, 3.554, -4.726], [-3.077, 3.551, -4.726], [-1.534, 6.218, -4.727], [-1.535, 0.887, -4.724], [0.002, 3.556, -4.726], [1.536, 6.217, -4.726], [-6.153, 3.553, -2.831], [3.077, 3.553, -2.831], [-3.077, 3.553, -2.831], [-1.538, 6.217, -2.831], [-1.538, 0.888, -2.831], [0.0, 3.553, -2.831], [1.538, 6.217, -2.831], [0.0, 1.776, -2.204], [1.538, 4.441, -2.204], [-4.615, 4.441, -2.204], [4.615, 4.441, -2.204], [-3.077, 1.776, -2.204], [-1.538, 4.441, -2.204], [0.0, 7.105, -2.204], [0.0, 1.776, -0.317], [1.538, 4.441, -0.317], [-4.615, 4.441, -0.317], [4.615, 4.441, -0.317], [-3.077, 1.776, -0.317], [-1.538, 4.441, -0.317], [0.0, 7.105, -0.317], [-4.615, 2.664, 0.307], [-3.077, 5.329, 0.307], [-1.538, 2.664, 0.307], [0.0, 5.329, 0.307], [0.0, 0.0, 0.307], [1.538, 2.664, 0.307], [3.077, 5.329, 0.307], [-4.615, 2.664, 2.2], [-3.077, 5.329, 2.2], [-1.538, 2.664, 2.2], [0.0, 5.329, 2.2], [0.0, 0.0, 2.2], [1.538, 2.664, 2.2], [3.077, 5.329, 2.2], [0.0, 1.776, 2.831], [1.538, 4.441, 2.831], [-4.615, 4.441, 2.831], [4.615, 4.441, 2.831], [-3.077, 1.776, 2.831], [-1.538, 4.441, 2.831], [0.0, 7.105, 2.831], [-0.003, 1.776, 4.715], [1.541, 4.441, 4.715], [-4.615, 4.435, 4.715], [4.618, 4.437, 4.715], [-3.077, 1.774, 4.718], [-1.539, 4.442, 4.715], [-0.004, 7.101, 4.715], [-6.159, 3.546, 5.343], [3.083, 3.547, 5.343], [-3.073, 3.552, 5.349], [-1.538, 6.214, 5.362], [-1.539, 0.881, 5.349], [-0.0, 3.558, 5.343], [1.534, 6.217, 5.349], [3.086, 3.546, 7.219], [-6.161, 3.541, 7.218], [-0.004, 3.56, 7.219], [-1.544, 0.87, 7.23], [1.528, 6.225, 7.23], [-3.062, 3.552, 7.23], [-1.538, 6.213, 7.252], [1.538, 2.66, 7.805], [-4.608, 2.685, 7.839], [3.051, 5.319, 7.839], [-1.521, 2.642, 7.839], [-1.545, 7.982, 7.888], [-3.068, 5.324, 7.889], [-0.004, 5.334, 7.891], [1.541, 2.661, 9.647], [-4.599, 2.76, 9.728], [-1.457, 2.6, 9.727], [2.982, 5.288, 9.727], [-3.075, 5.267, 9.801], [-0.048, 0.028, 9.8], [0.054, 5.352, 9.804], [-1.643, 0.81, 10.396], [-2.958, 3.496, 10.4], [1.528, 6.343, 10.403], [-6.168, 3.591, 10.416], [0.046, 3.542, 10.418], [3.051, 3.513, 10.416], [-1.537, 6.215, 10.528], [-3.066, 1.774, 11.764], [-0.044, 7.314, 11.962], [4.46, 4.301, 11.958], [-1.332, 4.364, 11.972], [1.537, 2.659, 12.05], [1.379, 5.184, 13.397], [-3.884, 4.218, 13.4], [-0.544, 1.227, 13.392], [-1.535, 6.218, 14.208], [-3.052, 1.78, 14.653], [1.524, 2.66, 14.758], [3.147, 4.591, 16.123], [-0.943, 3.097, 16.178], [-5.268, 2.962, 16.117], [-3.061, 4.905, 16.25], [0.373, 5.553, 16.242], [-0.374, 0.228, 16.237], [-3.068, 1.757, 17.428], [1.539, 2.638, 17.472], [1.503, 5.118, 18.829], [-3.982, 4.101, 18.834], [-0.578, 1.333, 18.863], [4.355, 4.154, 18.842], [-1.165, 4.189, 18.994], [-6.215, 2.11, 18.822], [-3.046, 1.776, 20.133], [1.491, 2.648, 20.342]]}, "structure_relaxed_in_r2scan": {"lattice_angstrom": [[6.153, 5.329, 0.0], [-7.692, 2.664, 0.0], [-1.573, 0.978, 36.379]], "species": ["Ti", "Ti", "Sn", "Sn", "Ti", "Sn", "C", "Ti", "Sn", "Sn", "Ti", "Ti", "Ti", "Ti", "Si", "Si", "Si", "Si", "Si", "Si", "Si", "C", "C", "C", "C", "C", "C", "C", "Si", "Si", "Si", "Si", "Si", "Si", "Si", "C", "C", "C", "C", "C", "C", "C", "Si", "Si", "Si", "Si", "Si", "Si", "Si", "C", "C", "C", "C", "C", "C", "C", "Si", "Si", "Si", "Si", "Si", "Si", "Si", "C", "C", "C", "C", "C", "C", "C", "Si", "Si", "Si", "Si", "Si", "Si", "Si", "C", "C", "C", "C", "C", "C", "C", "Si", "Si", "Si", "Si", "Si", "Si", "Si", "C", "C", "C", "C", "C", "C", "C", "Si", "Si", "Si", "Si", "Si", "Si", "Si", "C", "C", "C", "C", "C", "C", "C", "Si", "Si", "Si", "Si", "Si", "Si", "Si", "C", "C", "C", "C", "C", "C", "C", "Si", "Si", "Si", "Si", "Si", "Si", "Si", "C", "C", "C", "C", "C", "C", "C", "Ti", "Ti", "Ti", "Ti", "Ti", "Sn", "Sn", "Sn", "Sn", "Ti", "Ti", "Sn", "Sn", "Sn", "Ti", "Ti", "Ti", "Ti", "Ti", "Sn", "Sn", "Sn", "Ti", "Ti", "Ti", "Ti", "Ti"], "cartesian_positions_angstrom": [[1.532, 4.627, -15.02], [-1.301, 4.117, -14.944], [-3.606, 1.843, -14.938], [-2.973, 6.421, -14.88], [-0.285, 7.053, -14.835], [0.495, 1.941, -14.665], [-0.013, 5.29, -13.691], [-1.555, 0.731, -12.967], [2.837, 3.582, -12.739], [-3.075, 3.493, -12.778], [1.437, 6.213, -12.367], [-5.953, 3.617, -12.306], [-1.482, 6.103, -12.356], [-0.018, 3.627, -12.314], [-0.052, 1.717, -10.48], [0.001, 7.105, -10.411], [4.59, 4.51, -10.431], [-3.024, 1.771, -10.424], [1.541, 4.434, -10.346], [-1.556, 4.44, -10.335], [-4.599, 4.463, -10.329], [-6.163, 3.556, -9.79], [-1.565, 6.239, -9.794], [1.554, 6.228, -9.788], [-0.01, 3.52, -9.796], [-1.542, 0.896, -9.698], [3.091, 3.575, -9.711], [-3.073, 3.542, -9.712], [-1.548, 6.225, -7.888], [-6.156, 3.557, -7.894], [-0.001, 3.539, -7.889], [1.546, 6.226, -7.886], [-1.538, 0.893, -7.841], [3.085, 3.564, -7.847], [-3.074, 3.549, -7.845], [-0.0, 5.328, -7.282], [-1.532, 7.993, -7.248], [1.537, 2.664, -7.255], [-4.623, 2.666, -7.251], [3.072, 5.339, -7.23], [-1.532, 2.668, -7.23], [-3.071, 5.332, -7.238], [-4.62, 2.665, -5.354], [-3.074, 5.332, -5.348], [-1.534, 2.667, -5.344], [0.0, 5.329, -5.367], [0.004, -0.002, -5.353], [1.536, 2.663, -5.356], [3.073, 5.334, -5.345], [-6.154, 3.554, -4.72], [3.075, 3.553, -4.721], [-3.078, 3.552, -4.72], [-1.534, 6.216, -4.722], [-1.536, 0.888, -4.718], [0.002, 3.557, -4.721], [1.534, 6.219, -4.721], [-6.153, 3.553, -2.831], [3.077, 3.553, -2.831], [-3.077, 3.553, -2.831], [-1.538, 6.217, -2.831], [-1.538, 0.888, -2.831], [0.0, 3.553, -2.831], [1.538, 6.217, -2.831], [0.0, 1.776, -2.204], [1.538, 4.441, -2.204], [-4.615, 4.441, -2.204], [4.615, 4.441, -2.204], [-3.077, 1.776, -2.204], [-1.538, 4.441, -2.204], [0.0, 7.105, -2.204], [0.0, 1.776, -0.317], [1.538, 4.441, -0.317], [-4.615, 4.441, -0.317], [4.615, 4.441, -0.317], [-3.077, 1.776, -0.317], [-1.538, 4.441, -0.317], [0.0, 7.105, -0.317], [-4.615, 2.664, 0.307], [-3.077, 5.329, 0.307], [-1.538, 2.664, 0.307], [0.0, 5.329, 0.307], [0.0, 0.0, 0.307], [1.538, 2.664, 0.307], [3.077, 5.329, 0.307], [-4.615, 2.664, 2.2], [-3.077, 5.329, 2.2], [-1.538, 2.664, 2.2], [0.0, 5.329, 2.2], [0.0, 0.0, 2.2], [1.538, 2.664, 2.2], [3.077, 5.329, 2.2], [0.0, 1.776, 2.831], [1.538, 4.441, 2.831], [-4.615, 4.441, 2.831], [4.615, 4.441, 2.831], [-3.077, 1.776, 2.831], [-1.538, 4.441, 2.831], [0.0, 7.105, 2.831], [-0.003, 1.777, 4.721], [1.541, 4.443, 4.721], [-4.614, 4.437, 4.721], [4.618, 4.438, 4.72], [-3.076, 1.776, 4.724], [-1.537, 4.445, 4.72], [-0.004, 7.103, 4.72], [-6.159, 3.549, 5.34], [3.083, 3.548, 5.34], [-3.071, 3.555, 5.345], [-1.538, 6.217, 5.357], [-1.538, 0.881, 5.345], [0.001, 3.559, 5.34], [1.533, 6.22, 5.344], [3.087, 3.55, 7.227], [-6.16, 3.543, 7.228], [-0.002, 3.562, 7.226], [-1.54, 0.872, 7.239], [1.528, 6.226, 7.237], [-3.062, 3.556, 7.238], [-1.538, 6.217, 7.26], [1.538, 2.663, 7.809], [-4.607, 2.687, 7.835], [3.052, 5.323, 7.833], [-1.52, 2.645, 7.832], [-1.541, 7.985, 7.89], [-3.068, 5.33, 7.887], [-0.005, 5.335, 7.886], [1.534, 2.664, 9.658], [-4.596, 2.744, 9.731], [-1.481, 2.608, 9.725], [3.001, 5.303, 9.728], [-3.076, 5.281, 9.809], [-0.046, 0.017, 9.812], [0.042, 5.351, 9.806], [-1.633, 0.827, 10.367], [-2.973, 3.503, 10.366], [1.53, 6.327, 10.367], [-6.167, 3.586, 10.4], [0.033, 3.543, 10.398], [3.049, 3.525, 10.399], [-1.537, 6.213, 10.501], [-3.088, 1.755, 11.807], [-0.021, 7.341, 11.96], [4.394, 4.281, 11.991], [-1.342, 4.377, 11.947], [1.559, 2.664, 12.046], [1.37, 5.166, 13.405], [-3.898, 4.201, 13.407], [-0.545, 1.285, 13.397], [-1.533, 6.203, 14.196], [-3.074, 1.757, 14.708], [1.55, 2.663, 14.783], [3.172, 4.564, 16.17], [-0.919, 3.085, 16.177], [-5.298, 2.954, 16.149], [-3.081, 4.86, 16.244], [0.418, 5.532, 16.221], [-0.37, 0.198, 16.245], [-3.083, 1.759, 17.421], [1.562, 2.638, 17.521], [1.483, 5.12, 18.851], [-3.974, 4.119, 18.869], [-0.568, 1.357, 18.868], [4.339, 4.18, 18.918], [-1.175, 4.199, 19.022], [-6.218, 2.127, 18.87], [-3.04, 1.764, 20.101], [1.494, 2.657, 20.43]]}}], "run_times": ["structure search with the learned potential PET-MAD (167 atoms): 607 s on 16 vCPUs (Intel Xeon).", "r²SCAN relaxation in our DFT code (167 atoms): 148 s on 16 vCPUs (AMD EPYC).", "r²SCAN single point in our DFT code (167 atoms): 473 s on 16 vCPUs (AMD EPYC)."]}